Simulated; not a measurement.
{"formula": "V2Ga5", "space_group": "P4/mbm", "property": "magnetic moments under pressure", "method": {"name": "r²SCAN, from cells of slightly less and more volume with the shape and atoms relaxed, at 0 K", "program": "dft", "known_error": "In our tests of r²SCAN on three strongly magnetic metals, the net moment's fall with pressure was within 12% of the measured one in two of them, but three times too small in YFe₂, and in 29 crystals whose d ln m/d ln V was 1 or more, another meta-GGA found no magnetic order in half, and typically differed by a factor of two in the rest."}, "caution": "The crystal's structure or ground state is in some doubt; see the notes after the results.", "structure": {"cell": {"a": 8.952, "c": 2.699}, "sites": [["V", "4g", 0.1797, 0.6797, 0], ["Ga", "2c", 0, 0.5, 0.5], ["Ga", "8j", 0.06, 0.2038, 0.5]], "relaxed_in": "r²SCAN", "starting_structure": "a measured one from the Crystallography Open Database"}, "values": {"log_moment_slope_with_log_volume": 1.82, "hydrostatic_bulk_modulus_GPa": 106}, "ground_state": {"method": "r²SCAN", "program": "dft", "energy_above_hull_meV_per_atom": 0, "magnetic_order": "antiferromagnetic"}, "notes_on_the_results": {"notes": ["With 2% less and more volume (steps of 0.02 in ln V), and the shape and atoms relaxed, in the same magnetic order, the pressure changes by +2.23 and −2.03 GPa, which is a bulk modulus of 106 GPa. Each 1% of volume changes a by 0.33% and c by 0.33%.", "The integral of the spin density's size, which is 0.66 μB per atom, changes by −3.71% when squeezed and by +3.55% when stretched, so d ln m/d ln V is 1.82.", "The remaining notes are on the crystal's structure and ground state.", "Only some starts reach its moments, and DFT often gives such a metal moments that the real one lacks, so this one's may not be real."]}, "run_times": {"this_property": ["r²SCAN relaxation in a fixed cell, 5 runs (28 atoms, 192 k-points, spin-polarised): from 25 s (1 step) to 53 s (4 steps) on 16 vCPUs (AMD EPYC), summing to 3.5 min."]}}